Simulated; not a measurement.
{"material": "HfO2 with Y on 6.25% of the cation sites, compensating vacancies on 1.56% of the O sites and uncompensated vacancies on 3.12% of the O sites, stress-free", "series": ["HfO2 with 2 Y on cation sites, 1 anion vacancy and n uncompensated anion vacancies, in a cell of 32 formula units, stress-free: the number n changes", "Fluorite oxides with 2 Y on cation sites, 1 anion vacancy and 2 uncompensated anion vacancies, in a cell of 32 formula units, stress-free: the host changes", "HfO2 with 2 X on cation sites, 1 anion vacancy and 2 uncompensated anion vacancies, in a cell of 32 formula units, stress-free: the element X changes"], "method": "Plane-wave PAW DFT in our DFT code, with static nuclei, in a neutral periodic cell of 32 formula units, Hf30Y2O61. Structures were searched with the learned potential PET-MAD, which also proposed the steps, and relaxed on r²SCAN+rVV10's forces at the k-point (¼, ¼, ¼). Values in r²SCAN, PBEsol and LDA are each relaxed again in that functional, on its own lattice, and HSE06's are single points on the r²SCAN+rVV10 structures. Energies, gaps and charges are taken on four k-points that include Γ, after a search for lower electronic states, which also tries spin in the main method, and in the others if the gap is narrow. A gap is between the last filled and the first empty level there, a defect's included. The smooth cutoff is centred at 570 eV, or 510 eV in HSE06. The cell's edges are free and its angles held. The polar phase's long axis is a, its polar and spacer layers alternate along b, and its polar axis is c. Space groups are those of the pure oxides. The starting state was tested for a plateau by relaxing its atoms further, towards 0.001 eV/Å, and then its cell if they moved, and any fall of over 0.5 meV per formula unit was kept. The reversed states and any minimum on a route weren't tested so. The cations are in one fixed quasi-random arrangement. Coordinations are Hoppe's effective ones, with their weighted bond lengths. The dopants' and vacancies' sites aren't searched again in the reversed state, so it can differ in energy. Uniform reversal is a climbing elastic band on which the rows of anions along c are held in step, as is the ions' net shift along a and b. The atoms are otherwise free. A barrier is its top over the starting state. That top wasn't tested for a second unstable direction, so a lower way may lie beside it. The polarisation is half the charge that a reversal moves along c, by Berry phases. Those phases, and the images' and the reversed state's energies, are at (¼, ¼, ¼). The steepest slope is the field along c at which the band's own path would run downhill throughout. Nothing is relaxed in a field, so it only estimates the intrinsic coercive field. Real films switch by nuclei and moving walls, at lower fields.", "known_errors": ["The checks against measurements give mean differences, for r²SCAN+rVV10 unless another method is named. Our marks were set beforehand. A value's is in brackets, and changes between compositions or stresses have to be within 50% of their size, with 80% going the right way.", "The polarisation by the tetragonal route, against spontaneous ones inferred from Y-doped HfO2 films: 12% off on 3 values (mark 20%). This met our marks.", "That polarisation, against √3 times the remanent one of (111) HfO2 films with Ce, Y or Zr: 2.1 times as large on 5 values (mark 20%); the changes are 46% off; 2 of 2 go the right way. This missed our marks. A remanent value counts only the part of a film that is polar and switches.", "The steepest slope of a uniform reversal's energy against its polarisation, on the route where it's least, against the coercive fields along c of (111) HfO2 films with Ce, Y or Zr: 7.7 times as large on 5 values (mark 50%). This missed our marks. Films switch by nuclei and moving walls.", "Barriers have no measured values. Other dopants weren't checked, nor the effects of vacancies or strain.", "VASP's r²SCAN+rVV10 differs by 4% on 22 barriers (of 74 meV per formula unit on average).", "In undoped crystals, on 24 barriers (of 106 meV per formula unit on average), the differences from the RPA are 5% for r²SCAN+rVV10, 7% for r²SCAN, 5% for PBEsol, 9% for LDA and 12% for HSE06.", "The free path is searched twice, the second time harder, and the lower sound one is kept. ", "Our DFT code warns that the Berry phases' mesh is coarse, but 2×2×4 k-points changed 15 polarisations by 0.3% at most.", "Another quasi-random arrangement of the dopants changed 48 uniform barriers by 11% on average, and 37 meV per formula unit at most."], "doubts": ["Some of these results are doubtful; see the notes after them."], "starting_state": {"r²SCAN+rVV10": {"a_b_c_A": [5.238, 5.036, 5.056], "volume_per_cation_site_A3": 33.34, "by_element": {"Y": {"coordination": 6.4, "bond_A": 2.256, "bader_charge_e": 2.23}, "Hf": {"coordination": 6.5, "bond_A": 2.125, "bader_charge_e": 2.64}, "O": {"coordination": 3.4, "bond_A": 2.13, "bader_charge_e": -1.37}}, "mean_anion_shifts_from_fluorite_A": {"tetragonal_along_a": 0.352, "polar_along_c": 0.284, "antipolar_along_c": 0.288}}, "gap_eV": {"r²SCAN+rVV10": 0.98, "HSE06": 1.51}}, "uniform_reversal": {"by the tetragonal structure": {"motion": "The threefold oxygens go back through their fluorite sites, and the same layers end polar.", "barrier_meV_per_formula_unit": {"r²SCAN+rVV10": 73.2, "r²SCAN": 76.2, "PBEsol": 68.7, "LDA": 66.0, "HSE06": 68.6}, "polarisation_uC_per_cm2": {"r²SCAN+rVV10": 49.9, "PBEsol": 50.5, "LDA": 52.7}, "no_polarisation": {"r²SCAN": "The Berry phase's branch couldn't be followed from one image to the next."}, "reversed_state's_energy_meV_per_formula_unit": {"r²SCAN+rVV10": 28.8, "r²SCAN": 28.0, "PBEsol": 24.8, "LDA": 25.4}, "no_field": "In r²SCAN+rVV10, PBEsol and LDA the band takes another way, or is too irregular for one.", "r²SCAN+rVV10": {"tetragonal_minimum": "yes", "anions'_mean_travel_against_the_cations_A": 0.558, "effective_charge_of_an_anion_over_that_travel_e": -1.95, "images": {"charge_switched_uC_per_cm2": [0.0, 5.0, 10.5, 16.6, 21.9, 26.8, 30.8, 40.2, 48.7, 66.3, 80.8, 88.2, 95.3, 102.6, 99.8], "energy_meV_per_formula_unit": [0.0, 6.1, 22.2, 38.9, 49.0, 54.3, 55.6, 51.4, 47.9, 62.3, 73.2, 68.5, 54.9, 41.2, 28.8], "largest_force_left_eV_per_A": 0.07}}, "top": {"r²SCAN+rVV10": {"a_b_c_A": [5.189, 5.071, 5.069], "volume_per_cation_site_A3": 33.35, "by_element": {"Y": {"coordination": 6.9, "bond_A": 2.286, "bader_charge_e": 2.2}, "Hf": {"coordination": 6.2, "bond_A": 2.123, "bader_charge_e": 2.65}, "O": {"coordination": 3.3, "bond_A": 2.131, "bader_charge_e": -1.38}}, "mean_anion_shifts_from_fluorite_A": {"tetragonal_along_a": 0.277, "polar_along_c": -0.113, "antipolar_along_c": -0.095}}, "gap_eV": {"r²SCAN+rVV10": 1.11, "HSE06": 1.62}}}, "with the layers changing roles": {"motion": "The spacer layers turn polar as the polar ones turn into spacers. Halfway is the Pbcn structure, or the tetragonal one where the antipolar shift vanishes.", "barrier_meV_per_formula_unit": null, "no_polarisation": {"r²SCAN+rVV10": "The Berry phase's branch couldn't be followed from one image to the next.", "r²SCAN": "The Berry phase's branch couldn't be followed from one image to the next.", "PBEsol": "The Berry phase's branch couldn't be followed from one image to the next.", "LDA": "The gap falls under 0.15 eV on this route."}, "reversed_state's_energy_meV_per_formula_unit": {"r²SCAN+rVV10": 18.2, "r²SCAN": 18.0, "PBEsol": 17.1, "LDA": 16.3}, "antipolar_shift_near_halfway_A": {"r²SCAN+rVV10": 0.02, "r²SCAN": 0.02, "PBEsol": 0.01, "LDA": 0.01}, "r²SCAN+rVV10": {"images": {"energy_meV_per_formula_unit": [0.0, 5.9, 20.1, 36.7, 50.7, 58.7, 59.5, 55.5, 57.8, 71.9, 68.2, 63.1, 40.2, 27.7, 18.2], "largest_force_left_eV_per_A": 0.97}}, "top": {"r²SCAN+rVV10": {"a_b_c_A": [5.147, 5.062, 5.058], "volume_per_cation_site_A3": 32.94, "by_element": {"Y": {"coordination": 7.0, "bond_A": 2.287, "bader_charge_e": 2.19}, "Hf": {"coordination": 6.6, "bond_A": 2.144, "bader_charge_e": 2.66}, "O": {"coordination": 3.4, "bond_A": 2.149, "bader_charge_e": -1.38}}, "mean_anion_shifts_from_fluorite_A": {"tetragonal_along_a": 0.225, "polar_along_c": -0.008, "antipolar_along_c": 0.02}}, "gap_eV": {"r²SCAN+rVV10": 0.55, "HSE06": 0.95}}}, "across the cation planes": {"motion": "The threefold oxygens go on through a plane of cations, by the Pbcm structure. That moves charge the opposite way to the other two routes.", "barrier_meV_per_formula_unit": {"r²SCAN+rVV10": 158.8, "r²SCAN": 173.6, "PBEsol": 156.3, "LDA": 149.0, "HSE06": 191.9}, "polarisation_uC_per_cm2": {"r²SCAN+rVV10": 66.3, "r²SCAN": 67.5, "PBEsol": 66.0, "LDA": 65.7}, "steepest_slope_as_a_field_there_and_back_MV_per_cm": {"r²SCAN+rVV10": [17.5, 16.0], "r²SCAN": [19.3, 17.8], "PBEsol": [18.7, 17.4], "LDA": [17.7, 16.2]}, "reversed_state's_energy_meV_per_formula_unit": {"r²SCAN+rVV10": 19.8, "r²SCAN": 19.4, "PBEsol": 17.7, "LDA": 18.3}, "r²SCAN+rVV10": {"anions'_mean_travel_against_the_cations_A": 0.71, "effective_charge_of_an_anion_over_that_travel_e": -2.04, "images": {"charge_switched_uC_per_cm2": [0.0, 7.1, 17.1, 30.8, 47.9, 67.6, 87.7, 104.9, 117.8, 126.5, 132.6], "energy_meV_per_formula_unit": [0.0, 9.0, 39.1, 88.8, 138.4, 158.8, 138.0, 91.2, 48.6, 25.9, 19.8], "largest_force_left_eV_per_A": 0.08}}, "top": {"r²SCAN+rVV10": {"a_b_c_A": [5.277, 4.998, 4.908], "volume_per_cation_site_A3": 32.36, "by_element": {"Y": {"coordination": 6.5, "bond_A": 2.27, "bader_charge_e": 2.22}, "Hf": {"coordination": 6.0, "bond_A": 2.113, "bader_charge_e": 2.63}, "O": {"coordination": 3.1, "bond_A": 2.109, "bader_charge_e": -1.37}}, "mean_anion_shifts_from_fluorite_A": {"tetragonal_along_a": 0.377, "polar_along_c": 0.627, "antipolar_along_c": 0.628}}, "gap_eV": {"r²SCAN+rVV10": 0.76, "HSE06": 1.34}}}}, "easiest_uniform_route": {"r²SCAN+rVV10": "by the tetragonal structure", "r²SCAN": "by the tetragonal structure", "PBEsol": "by the tetragonal structure", "LDA": "by the tetragonal structure", "HSE06": "by the tetragonal structure"}, "lowest_free_path_found": {"no_result": "PET-MAD would relax an uncompensated vacancy as a charged one, so it searched for a free path with those filled. "}, "changes": {"from": "HfO2 with Y on 6.25% of the cation sites and compensating vacancies on 1.56% of the O sites, stress-free", "the barrier to uniform reversal by the tetragonal structure, in meV per formula unit": {"r²SCAN+rVV10": 6.8, "r²SCAN": 10.1, "PBEsol": 6.7, "LDA": 5.8, "HSE06": 7.6, "methods_agree_on_the_sign": "yes"}, "the barrier to uniform reversal across the cation planes, in meV per formula unit": {"r²SCAN+rVV10": -5.5, "r²SCAN": -2.4, "PBEsol": -8.5, "LDA": -13.3, "HSE06": -1.1, "methods_agree_on_the_sign": "too close to tell"}, "the polarisation that reverses by the tetragonal structure, in μC/cm²": {"r²SCAN+rVV10": 0.9, "PBEsol": 1.0, "LDA": 1.0, "methods_agree_on_the_sign": "yes among these, but there is no value in r²SCAN"}, "the polarisation that reverses across the cation planes, in μC/cm²": {"r²SCAN+rVV10": -1.2, "r²SCAN": -1.0, "PBEsol": -1.1, "LDA": -1.3, "methods_agree_on_the_sign": "yes"}}, "r²SCAN+rVV10_structure_at_the_top_by_the_tetragonal_structure": {"cell_A": [[10.378, 0.0, 0.0], [0.0, 10.143, 0.0], [0.0, 0.0, 10.137]], "fractional_positions": {"Y": "0.0044 0.0068 0.0182; 0.2547 0.5055 0.2728", "Hf": "0.9851 0.0017 0.5231; 0.0143 0.2543 0.2647; 0.0103 0.2523 0.7750; 0.9991 0.5102 0.0212; 0.9899 0.5038 0.5220; 0.0113 0.7501 0.2650; 0.0051 0.7489 0.7741; 0.2500 0.0007 0.2752; 0.2584 0.0134 0.7812; 0.2562 0.2596 0.0227; 0.2425 0.2531 0.5271; 0.2579 0.5117 0.7781; 0.2501 0.7576 0.0232; 0.2360 0.7463 0.5265; 0.4916 0.0111 0.0373; 0.4796 0.9929 0.5374; 0.4836 0.2580 0.2634; 0.5117 0.2501 0.7817; 0.4999 0.5084 0.0291; 0.4902 0.5087 0.5319; 0.5061 0.7494 0.2814; 0.5098 0.7477 0.7830; 0.7636 0.9846 0.2645; 0.7608 0.0080 0.7756; 0.7412 0.2396 0.0375; 0.7485 0.2531 0.5289; 0.7540 0.4913 0.2750; 0.7596 0.5039 0.7778; 0.7434 0.7442 0.0256; 0.7429 0.7459 0.5236", "O": "0.1617 0.1359 0.1492; 0.0888 0.1113 0.3874; 0.1460 0.1123 0.6390; 0.1198 0.1312 0.8882; 0.1034 0.3758 0.1293; 0.1509 0.3550 0.3842; 0.0867 0.3587 0.6248; 0.1635 0.3719 0.8803; 0.1411 0.6325 0.1336; 0.0973 0.6215 0.3953; 0.1428 0.6104 0.6429; 0.1094 0.6234 0.8904; 0.1125 0.8767 0.1483; 0.1580 0.8642 0.3875; 0.0783 0.8574 0.6258; 0.1581 0.8695 0.8830; 0.3630 0.1364 0.3982; 0.3937 0.1330 0.6617; 0.3620 0.1285 0.9133; 0.4065 0.3903 0.3903; 0.3391 0.3879 0.6386; 0.4103 0.3811 0.8968; 0.3995 0.6360 0.1493; 0.3607 0.6456 0.4085; 0.3928 0.6342 0.6582; 0.3596 0.6320 0.9050; 0.3498 0.8974 0.1301; 0.4078 0.8964 0.3761; 0.3303 0.8940 0.6277; 0.4100 0.8878 0.8826; 0.6290 0.1169 0.1712; 0.6377 0.1128 0.6296; 0.6099 0.1142 0.9010; 0.5930 0.3668 0.1337; 0.6531 0.3395 0.3776; 0.5900 0.3643 0.6374; 0.6675 0.3594 0.8854; 0.6480 0.6145 0.1453; 0.6024 0.6111 0.3923; 0.6455 0.6150 0.6448; 0.6087 0.6128 0.8957; 0.6016 0.8645 0.1336; 0.6501 0.8728 0.3866; 0.5775 0.8514 0.6269; 0.6655 0.8566 0.8739; 0.8851 0.1309 0.1590; 0.8188 0.1087 0.4102; 0.8949 0.1384 0.6497; 0.8558 0.1467 0.8979; 0.8473 0.3827 0.1248; 0.9016 0.3727 0.3821; 0.8387 0.3970 0.6268; 0.9198 0.4031 0.8678; 0.8953 0.6229 0.1533; 0.8450 0.6173 0.4021; 0.8937 0.6394 0.6461; 0.8582 0.6385 0.8992; 0.8559 0.8708 0.1288; 0.9050 0.8750 0.3790; 0.8253 0.8979 0.6191; 0.9076 0.8965 0.8604"}}, "notes_on_the_results": {"doubts": ["In the polar phase our DFT code warned of no_initial_moments.", "In images of the route by the tetragonal structure, our DFT code warned of no_initial_moments.", "A force of 0.97 eV/Å is left in the top of the route with the layers changing roles, so its energy isn't given.", "In r²SCAN, PBEsol and LDA, the top of the route with the layers changing roles didn't settle, so it has no value there.", "In PBEsol the band with the layers changing roles settled on another way than in r²SCAN+rVV10, so its top isn't counted as this route's barrier.", "In images of the route with the layers changing roles, our DFT code warned of no_initial_moments.", "In the top of the route across the cation planes our DFT code warned of no_initial_moments."]}, "run_times": ["tighter r²SCAN+rVV10 relaxations of the phases in our DFT code, 5 runs (93 atoms): 66 to 561 s each on 8 vCPUs (AMD EPYC, Intel Xeon).", "one route's r²SCAN+rVV10 relaxations and elastic bands in our DFT code, with starts and steps from PET-MAD, 4 runs (93 atoms): 1,705 to 8,974 s each on 8 vCPUs (AMD EPYC, Intel Xeon).", "a search for paths with PET-MAD, and its r²SCAN+rVV10 saddles in our DFT code, 2 runs (93 atoms): 1,711 to 2,190 s each on 16 vCPUs (AMD EPYC).", "r²SCAN+rVV10 single points in our DFT code, with a search for lower electronic states and Bader charges (93 atoms): 6,507 s on 8 vCPUs (Intel Xeon).", "the phases, bands and saddle relaxed again in r²SCAN, in our DFT code, with steps from PET-MAD (93 atoms): 9,322 s on 8 vCPUs (Intel Xeon).", "tighter r²SCAN relaxations of the phases in our DFT code (93 atoms): 1,192 s on 8 vCPUs (Intel Xeon).", "r²SCAN single points in our DFT code, with a search for lower electronic states (93 atoms): 1,514 s on 8 vCPUs (Intel Xeon).", "the phases, bands and saddle relaxed again in PBEsol, in our DFT code, with steps from PET-MAD (93 atoms): 9,403 s on 8 vCPUs (AMD EPYC).", "tighter PBEsol relaxations of the phases in our DFT code (93 atoms): 335 s on 8 vCPUs (Intel Xeon).", "PBEsol single points in our DFT code, with a search for lower electronic states (93 atoms): 4,299 s on 8 vCPUs (Intel Xeon).", "the phases, bands and saddle relaxed again in LDA, in our DFT code, with steps from PET-MAD (93 atoms): 11,340 s on 8 vCPUs (Intel Xeon).", "tighter LDA relaxations of the phases in our DFT code (93 atoms): 175 s on 8 vCPUs (Intel Xeon).", "LDA single points in our DFT code, with a search for lower electronic states (93 atoms): 766 s on 8 vCPUs (AMD EPYC).", "HSE06 single points in our DFT code, with a search for lower electronic states (93 atoms): 27,499 s on 16 vCPUs (Intel Xeon).", "r²SCAN+rVV10 single points in our DFT code, with a search for lower electronic states and Berry phases (93 atoms): 5,175 s on 8 vCPUs (Intel Xeon).", "r²SCAN single points in our DFT code, with a search for lower electronic states and Berry phases (93 atoms): 7,559 s on 8 vCPUs (Intel Xeon).", "PBEsol single points in our DFT code, with a search for lower electronic states and Berry phases (93 atoms): 5,990 s on 8 vCPUs (Intel Xeon).", "LDA single points in our DFT code, with a search for lower electronic states and Berry phases (93 atoms): 4,847 s on 8 vCPUs (Intel Xeon)."]}